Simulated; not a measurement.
{"formula": "Ni8Si", "space_group": "I4/mmm", "property": "orbital make-up of the electronic states", "method": {"name": "r²SCAN, with Löwdin's projections of the states", "program": "our DFT code", "known_error": "In our tests on 61 crystals, our DFT code and VASP agreed within 0.05 eV on a centre and 1 point on a share nine times in ten, but another choice of orbitals often changes a share by 10 to 60% of itself, and typically moves a centre by 0.1 eV, or by 0.3 for an early metal's d and 0.7 for a metal's p."}, "notes": ["Our DFT code projects the states on free atoms' orbitals, made orthogonal by Löwdin's method, and our own script averages over energy, so counts and shares are approximate.", "A shell's centre is the mean energy of the middle 80% of its filled states, over all its element's atoms, and its marks are the means around their 10% and 90% points. Its count includes its share of the bonds, so a formally empty shell has one too.", "Energies are from the Fermi level, and states are counted down to −12 eV, or −17 for Si 3p. A shell may have gaps between its marks, so its centre is a mean and needn't be a level. Weight in a distant band can pull a mark far out, and the centre too.", "Densities of states are of both spins, and are converged to about 5%, except beside narrow peaks and in dips. Those at the Fermi level are averaged over about 0.1 eV, so beside a steep edge they take in its tail.", "The rest of the states lies in shells that aren't named, such as most elements' outer s, or in no orbital, as between the atoms. Most metals' empty p shells aren't projected on, so their neighbours' counts and shares take in part of that weight.", "The remaining notes are on the crystal's structure and ground state.", "r²SCAN can give a metal moments that are too large, or that the real one lacks, and can choose the wrong order."], "structure": {"cell": {"a": 7.351, "c": 3.488}, "sites": [["Ni", "8h", 0.3357, 0.3357, 0], ["Ni", "8i", 0.3322, 0, 0], ["Si", "2a", 0, 0, 0]], "relaxed_in": "r²SCAN", "starting_structure": "a calculated one from the Alexandria database"}, "values": {"filled_shells": {"Ni 3d": {"electrons_per_atom": 8.8, "centre_eV": -2.23, "lower_mark_eV": -4.3, "upper_mark_eV": -0.7}, "Si 3p": {"electrons_per_atom": 3.1, "centre_eV": -5.18, "lower_mark_eV": -7.4, "upper_mark_eV": -2.1}}, "states_at_the_fermi_level_per_eV_per_atom": 0.82, "mean_states_per_eV_per_atom_in_ranges_from_the_fermi_level": {"−1.5 to 0 eV": 1.85, "−0.3 to 0 eV": 0.94, "0 to 0.3 eV": 0.9, "0 to 1.5 eV": 0.56}, "shares_at_the_fermi_level_percent": {"Ni 3d": 87, "Si 3p": 3, "the rest": 10}, "states_at_the_fermi_level_per_eV_per_atom_of_its_element": {"Ni 3d": 0.8, "Si 3p": 0.21}}, "ground_state": {"method": "r²SCAN", "program": "our DFT code", "energy_above_hull_meV_per_atom": 27, "magnetic_order": "ferromagnetic"}, "notes_on_the_results": {"notes": ["Within 1.5 eV of the Fermi level the density of states, per eV and atom and averaged over about 0.1 eV, is highest (2.63) at −1.00 eV. Within 1.5 eV of the Fermi level it is lowest (0.33) at +1.20 eV."]}, "run_times": {"this_property": ["Our DFT code, r²SCAN single point with density of states (9 atoms, 11×11×11 k-mesh, 21×21×21 k-mesh for the density of states, spin-polarised): 74 s on 16 vCPUs (AMD EPYC)."]}}